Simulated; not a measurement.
{"formula": "YAl3N4", "space_group": "Cm", "property": "point defect", "of": {"defect": "Mn on Y's site"}, "method": {"name": "r²SCAN supercell at one k-point, searched from several starting structures in PBEsol, corrected for its size, and set against HSE06's band edges, with the energies of the states that are stable or nearly so from a larger supercell of 144 atoms", "program": "VASP 6.6.1, with our DFT code for the band edges and the permittivity, and pydefect 0.10.1 for the correction", "known_error": "Twenty-nine levels of Ti to Cu, nearly all in tetrahedral semiconductors, were 0.2 eV from measured ones on average, but both in gaps of over 3.5 eV were 0.8 too high; formation energies were 0.5 eV off for Schottky and Frenkel pairs, nearly all in halides, and a like calculation of neutral oxygen vacancies was 0.8 eV off; those tests had no larger supercell."}, "notes": ["Charges from +4 to −2 were calculated, in a supercell of 72 atoms whose images lie 9.8 Å apart. There, at one mean-value k-point, away from Γ, VASP relaxed 46 defect structures with PBEsol, and then, with r²SCAN, the best at each charge that the defect held. A relaxation stops, often at its first step in the second functional, once it is predicted to gain under 4 meV more in the first or 8 meV in the second, and that gain is counted. One that runs out of steps may have up to 50 meV left. The size correction (after Kumagai and Oba) uses a static permittivity of 9.6 to 11.5 by axis.", "Where Mn has a partly filled d or f shell, its levels are less sure, since r²SCAN misplaces such a shell.", "The remaining notes are on the crystal's structure and ground state.", "The gap in r²SCAN is typically 20 to 30% too narrow, by our tests."], "caution": "Some of these results are doubtful; see the notes after them.", "values": {"host_band_gap_eV": 3.71, "stable_charges": [2, 1, 0, -1], "transition_levels": [{"charges": "+2/+1", "above_valence_band_eV": 1.09, "below_conduction_band_eV": 2.61}, {"charges": "+1/0", "above_valence_band_eV": 1.78, "below_conduction_band_eV": 1.93}, {"charges": "0/-1", "above_valence_band_eV": 2.44, "below_conduction_band_eV": 1.27}], "formation_energy_with_fermi_level_at_valence_band_top_eV": {"+3": -3.09, "+2": -3.87, "+1": -2.77, "0": -0.99, "-1": 1.45}, "formation_energy_with_fermi_level_in_mid_gap_eV": -0.99, "growth_for_these_energies": {"favours_the_defect": "most", "chemical_potentials_from_elements_at_0_K_eV": {"Mn": -0.29, "Y": -2.89}, "in_equilibrium_with": ["the phases into which the crystal would decompose, in its place", "N₂ gas at 1000 K and 1 bar", "solid AlN from the Materials Project", "solid Mn₃N₂ from the Materials Project"]}, "unpaired_electrons": {"+2": 2, "+1": 3, "0": 4, "-1": 5}, "capture_of_a_carrier": {"charge_before": 1, "captures": "electron", "zero_phonon_line_eV": 1.93, "relaxation_energy_eV": 0.87, "mean_phonon_energy_meV": 75, "huang_rhys_factor": 11.6, "classical_barrier_to_nonradiative_capture_eV": 0.32, "emission_peak_if_radiative_eV": 1.05, "emission_width_at_300_K_eV": 0.64}}, "structure": {"cell": {"a": 11.845, "b": 3.27, "c": 5.734, "beta": 118.32}, "sites": [["Y", "2a", 0, 0, 0], ["Al", "2a", 0.236, 0, 0.8851], ["Al", "2a", 0.4981, 0, 0.4855], ["Al", "2a", 0.7509, 0, 0.4139], ["N", "2a", 0.0531, 0, 0.6809], ["N", "2a", 0.3038, 0, 0.2897], ["N", "2a", 0.5733, 0, 0.2668], ["N", "2a", 0.7878, 0, 0.784]], "relaxed_in": "r²SCAN", "starting_structure": "an ordered model of a disordered alloy, made by putting other elements into a structure from the Materials Project or the Crystallography Open Database and relaxing it with the learned potential PET-OMat"}, "ground_state": {"method": "r²SCAN", "program": "our DFT code", "energy_above_hull_meV_per_atom": 276, "magnetic_order": "none"}, "notes_on_the_results": {"notes": ["Its formation energy is below zero at every Fermi level, so either the crystal takes up this defect in bulk, or a competing phase that would limit it isn't listed.", "Aligned by the mean electrostatic potential, HSE06's valence-band top lies 0.68 eV below r²SCAN's, and its conduction-band bottom 0.03 eV above r²SCAN's, whose gap is 3.00 eV with the supercell's settings. Unless it is said below, a deep level stays put while those edges move, so its depth changes by that edge's shift.", "With r²SCAN, VASP also relaxed the states that are stable or nearly so in a larger supercell, of 144 atoms whose images lie 12.4 Å apart, and corrected them likewise. That changed their energies by −0.06 eV at +2, −0.07 eV at +1, −0.08 eV at 0 and −0.08 eV at −1. The results include those changes, while the structures, the relaxation that follows a capture and any other state's energy are the first cell's. Counting from the valence-band top, the first cell alone gave (+2/+1) at 1.10 eV; (+1/0) at 1.80 eV; (0/−1) at 2.44 eV.", "At a charge of +2, with two unpaired electrons and 90% of the atoms' spin on one Mn, it has 4 N at 1.77 to 1.87 Å, where Y had 4 N at 2.12 to 2.21 Å. At a charge of +1, with three unpaired electrons and 94% of the atoms' spin on one Mn, it has 4 N at 1.85 to 1.94 Å, where Y had 4 N at 2.12 to 2.21 Å. At a charge of 0, with four unpaired electrons and 94% of the atoms' spin on one Mn, it has 4 N at 1.89 to 2.05 Å, where Y had 4 N at 2.12 to 2.21 Å. At a charge of −1, with five unpaired electrons and 93% of the atoms' spin on one Mn, it has 4 N at 2.02 to 2.11 Å, where Y had 4 N at 2.12 to 2.21 Å.", "These energies put the crystal 276 meV per atom above its competing phases of other formulas, so it is taken as level with them, which narrows the chemical potentials' range or fixes them.", "At a charge of +1 the defect can capture an electron from the conduction-band bottom, which frees 1.93 eV. The atoms then move, by 1.1 amu^½ Å in mass-weighted distance, and give 0.87 eV to phonons, so the emission peaks at 1.05 eV. Of that relaxation, 0.20 eV is the correction for the cell's size, mostly for the ions' polarisation beyond it. The motion and its forces are only those within the cell. By the forces that set off that motion, the phonons' mean energy is 75 meV, and so the Huang–Rhys factor is 12. That makes the band 0.60 eV wide at half its height in the cold, and 0.64 eV at 300 K. The two states' parabolas cross 0.32 eV up, which is the classical barrier to capture without light. Any error in HSE06's gap passes into these energies. Stiff modes rule the phonons' mean energy, so the Huang–Rhys factor is a lower bound. This isn't the light of a transition within Mn's own d or f shells, which wasn't calculated. In our tests in GaN, this method's emission peaks were 0.15 to 0.9 eV too low.", "With the Fermi level at the valence-band top, the formation energy is −2.78 eV at a charge of +4 and 6.47 eV at −2. By these runs those charges are never stable, and in a larger cell the defect may not keep them.", "N₂ is taken as no richer than at 1000 K and 1 bar, and all else is at 0 K. Elemental Mn is taken as antiferromagnetic, body-centred cubic δ-Mn. That came out below α-Mn, the real form at room temperature, in the collinear magnetic orders that we calculated. No growth is in equilibrium with so unstable a crystal. Its own atoms' chemical potentials are on average 0.28 eV higher than those that are used, and one element's may be several times that, which would shift the formation energies, but not the levels.", "At a charge of +3, where it isn't stable, the last carriers may be the band's own, which only so small a cell holds near the defect. Places off the site weren't searched at a charge of +4, and so small an ion may lie lower at one. Only the nearest neighbours are listed, so longer bonds may be left out. HSE06 often makes so wide a gap too narrow, by a few tenths of an eV or, in the widest, by over 2 eV, so levels may lie further from one edge or both than is given, and one just inside the true gap may be missed. The edges' error also passes into the formation energies of charged states, and of those with a shallow or localised carrier."]}, "run_times": {"this_property": ["Our DFT code, r²SCAN single point (8 atoms, 96 k-points): 4 s on 4 vCPUs (AMD EPYC).", "Our DFT code, HSE06 single point with band energies (8 atoms, 108 k-points, bands at 3 k-points): 39 s on 16 vCPUs (AMD EPYC).", "Our DFT code, r²SCAN single point with band energies (8 atoms, 225 k-points, bands at 4 k-points): 8 s on 4 vCPUs (AMD EPYC).", "Our DFT code, r²SCAN DFPT Γ-point phonons, permittivity and Born charges with their ground state (8 atoms, 96 k-points, further k-points of its own for the field's response): 10 s on 16 vCPUs (AMD EPYC).", "pydefect, finite-size charge corrections, 46 runs: 2 to 3 s each on 4 vCPUs, summing to 1.7 min.", "Its runs, timed or not, include those on the perfect crystal, and any on an element, but not those behind its hull of competing phases."]}}